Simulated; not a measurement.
{"material": "amorphous Si₀.₉Ti₀.₁O₁.₇₁N₀.₁₉ on Si₃Ge", "family": "amorphous insulators on silicon, germanium and other cubic channels", "design": {"channel": "Si3Ge", "host": "Si", "guest": "Ti", "share": 0.1, "nitrogen": 0.1}, "what": "one periodic stack of amorphous Si₀.₉Ti₀.₁O₁.₇₁N₀.₁₉ and Si₃Ge(001), with two interfaces", "formula": "Ti5Ge24N10O93Si105", "method": "A stack is periodic, with two abrupt interfaces on Si₃Ge(001), and has no native oxide, interlayer, hydrogen or fixed charge. The insulator has just enough extra anions to take the electrons of the faces' cut bonds. The channel is an unstrained, ordered cell of eight atoms, and not a random alloy. The insulator was melted and quenched between the faces by the learned potential PET-MAD, with every mass set to 25 u, under restraints that keep the channel whole, its back bonds free of anions, the anions apart and the film unpolarised. Then r²SCAN relaxed it for up to about eight steps at one k-point, with the channel's inner planes held, and lined up the two sides by the potentials at their atoms. The insulator's edges are medians over 6 cells of the glass alone, which PET-MAD quenched and r²SCAN relaxed. They are from PBE0 with 1/ε∞ of exact exchange, in one snapshot of PET-MAD's zero-point and 300 K vibrations. The channel's edges are HSE06's at r²SCAN's lattice, with the valence edge raised as spin–orbit coupling raises r²SCAN's. The code is our DFT code, but for the channel's lattice and spin–orbit shift and the glass's ε∞, which are VASP's.", "check_against_measurements": {"summary": "This method failed its check, against internal photoemission from one group on 12 channels and photoemission from seven groups on silicon. Between channels, a change in the insulator's conduction edge over the channel's valence edge was 0.68 eV off (root mean square), where 0.5 was allowed and predicting no change gives 0.70. A change of insulator was 0.69 eV off for electrons, against 0.64, and 0.87 for holes, against 0.92. Without silica, both were about twice as far off as predicting no change. Against internal photoemission, the conduction edges of insulators other than silica lay 0.5 eV too low on silicon, on average, and 0.5 eV too high on germanium. Barriers for holes were 0.7 eV too high on average, and Al₂O₃'s and HfO₂'s on silicon 0.9 to 2.3 eV too high. Nine of the alloy channels weren't compared, SiGe among them. The channel's gap, which the barrier for electrons subtracts, is unchecked, as are the density, the permittivity and the bonds.", "properties": {}}, "caveats": ["The potential feels no long-range field, and it sets where the ions near the interface end up, and so the interface's dipole. Melting eight pairs again in r²SCAN moved their mean barriers by up to 0.7 eV, and the standard errors leave that out.", "A stack has a gap if r²SCAN gives it over 0.3 eV at its one k-point. The others are averaged in, and the mean is unsound if they are the majority.", "By our own rule, a cell is partly crystallised if its cations' strongest Bragg peak is over half a perfect crystal's. Glassy ones have 0.15 to 0.4 of it, and some lie between.", "The hybrid's gaps of these glasses can miss those of real films by about 2 eV either way. Silica's is 9.9 eV against a measured 8.9 (Afanas'ev and Stesmans, 2000)."], "against_photoemission": "This very pair wasn't compared. In the check's SiO₂ on Si, the insulator's conduction edge over the channel's valence edge is 0.11 eV below the median of 3 series of measurements (whose values span 0.2 eV), and the barrier for holes is 1.13 eV above the median of 5 series of measurements (whose values span 0.5 eV). Nitrogen moves the valence edge, and this design may miss by another amount.", "this_stack": {"electron_barrier_ev": null, "hole_barrier_ev": null, "r2scan_gap_at_one_k_point_ev": 0.02}, "mean_of_all_stacks": {"electron_barrier_ev": null, "hole_barrier_ev": null, "percent_with_a_gap": 40.0}, "partly_crystallised": false, "strongest_bragg_peak_of_the_cations": 0.21, "mean_atom_of_the_channel_faces": {"bonds_to_insulator_anions": 1.875, "bonds_to_insulator_cations": 0.062, "bonds_along_the_face": 0.0, "share_with_under_four_bonds": 0.125}, "largest_force_left_ev_angstrom": 0.104, "quench_ps": 13.8, "structure_from_learned_potential": {"lattice_angstrom": [[10.99, 0.0, 0.0], [0.0, 10.99, 0.0], [0.0, 0.0, 32.46]], "sites_fractional": [["Si", 0.9741, 0.9621, 0.4241], ["Si", 0.2558, 0.2938, 0.4415], ["Si", 0.9964, 0.499, 0.419], ["Si", 0.2529, 0.7759, 0.4223], ["Si", 0.461, 0.9819, 0.4309], ["Si", 0.8086, 0.2771, 0.4328], ["Si", 0.4567, 0.4955, 0.4262], ["Si", 0.7735, 0.7566, 0.4224], ["Ge", 0.136, 0.3768, 0.3834], ["Si", 0.3641, 0.1396, 0.3924], ["Ge", 0.1161, 0.875, 0.378], ["Si", 0.3565, 0.6251, 0.381], ["Ge", 0.6258, 0.3749, 0.3925], ["Si", 0.8827, 0.1259, 0.386], ["Ge", 0.6184, 0.8761, 0.3882], ["Si", 0.8796, 0.6292, 0.3776], ["Si", 0.0051, 0.247, 0.341], ["Ge", 0.2522, 0.0102, 0.3411], ["Si", 0.0002, 0.7488, 0.3357], ["Ge", 0.2473, 0.5, 0.3364], ["Si", 0.4988, 0.2504, 0.3449], ["Ge", 0.7477, 0.0032, 0.3422], ["Si", 0.4975, 0.7488, 0.3414], ["Ge", 0.7452, 0.496, 0.3407], ["Si", 0.1236, 0.1264, 0.2963], ["Si", 0.3764, 0.3736, 0.2963], ["Si", 0.1236, 0.6264, 0.2963], ["Si", 0.3764, 0.8736, 0.2963], ["Si", 0.6236, 0.1264, 0.2963], ["Si", 0.8764, 0.3736, 0.2963], ["Si", 0.6236, 0.6264, 0.2963], ["Si", 0.8764, 0.8736, 0.2963], ["Si", 0.9986, 0.0014, 0.2549], ["Si", 0.2514, 0.2486, 0.2549], ["Si", 0.9986, 0.5014, 0.2549], ["Si", 0.2514, 0.7486, 0.2549], ["Si", 0.4986, 0.0014, 0.2549], ["Si", 0.7514, 0.2486, 0.2549], ["Si", 0.4986, 0.5014, 0.2549], ["Si", 0.7514, 0.7486, 0.2549], ["Ge", 0.1236, 0.3736, 0.2125], ["Si", 0.3764, 0.1264, 0.2125], ["Ge", 0.1236, 0.8736, 0.2125], ["Si", 0.3764, 0.6264, 0.2125], ["Ge", 0.6236, 0.3736, 0.2125], ["Si", 0.8764, 0.1264, 0.2125], ["Ge", 0.6236, 0.8736, 0.2125], ["Si", 0.8764, 0.6264, 0.2125], ["Si", 0.9986, 0.2486, 0.1693], ["Ge", 0.2514, 0.0014, 0.1693], ["Si", 0.9986, 0.7486, 0.1693], ["Ge", 0.2514, 0.5014, 0.1693], ["Si", 0.4986, 0.2486, 0.1693], ["Ge", 0.7514, 0.0014, 0.1693], ["Si", 0.4986, 0.7486, 0.1693], ["Ge", 0.7514, 0.5014, 0.1693], ["Si", 0.1236, 0.1264, 0.127], ["Si", 0.3764, 0.3736, 0.127], ["Si", 0.1236, 0.6264, 0.127], ["Si", 0.3764, 0.8736, 0.127], ["Si", 0.6236, 0.1264, 0.127], ["Si", 0.8764, 0.3736, 0.127], ["Si", 0.6236, 0.6264, 0.127], ["Si", 0.8764, 0.8736, 0.127], ["Si", 0.0092, 0.9934, 0.0887], ["Si", 0.2526, 0.2455, 0.0887], ["Si", 0.0045, 0.4987, 0.0863], ["Si", 0.2576, 0.7479, 0.0829], ["Si", 0.5011, 0.9964, 0.0845], ["Si", 0.7534, 0.2452, 0.0875], ["Si", 0.5039, 0.5033, 0.0832], ["Si", 0.7561, 0.7421, 0.0849], ["Ge", 0.1372, 0.3756, 0.0469], ["Si", 0.3531, 0.1073, 0.0474], ["Ge", 0.1411, 0.8895, 0.0433], ["Si", 0.3906, 0.6337, 0.0376], ["Ge", 0.6305, 0.3649, 0.0433], ["Si", 0.8894, 0.1237, 0.0511], ["Ge", 0.6327, 0.8682, 0.0424], ["Si", 0.8888, 0.6219, 0.043], ["Si", 0.0059, 0.2494, 0.0092], ["Ge", 0.2181, 0.0379, 0.9837], ["Si", 0.0045, 0.7676, 0.0051], ["Ge", 0.2855, 0.4715, 0.001], ["Si", 0.4712, 0.2454, 0.0128], ["Ge", 0.7966, 0.9789, 0.0064], ["Si", 0.5279, 0.7512, 0.9916], ["Ge", 0.7933, 0.4614, 0.9991], ["O", 0.4697, 0.4169, 0.8563], ["O", 0.9488, 0.3629, 0.8283], ["O", 0.7098, 0.3529, 0.6423], ["Si", 0.6835, 0.5434, 0.7568], ["Si", 0.4042, 0.8925, 0.6044], ["N", 0.3905, 0.384, 0.461], ["Si", 0.7545, 0.0598, 0.9122], ["Si", 0.4216, 0.736, 0.6727], ["N", 0.4296, 0.7589, 0.6228], ["Si", 0.0019, 0.3428, 0.649], ["O", 0.133, 0.2577, 0.4724], ["Si", 0.7214, 0.196, 0.516], ["O", 0.2018, 0.5163, 0.7064], ["O", 0.903, 0.0196, 0.5895], ["Si", 0.8431, 0.4627, 0.8255], ["Ti", 0.6681, 0.8895, 0.5374], ["O", 0.8701, 0.862, 0.4379], ["O", 0.8487, 0.8896, 0.81], ["Si", 0.5094, 0.3758, 0.5001], ["O", 0.7288, 0.666, 0.4596], ["O", 0.0535, 0.9855, 0.4662], ["O", 0.6018, 0.5896, 0.886], ["N", 0.7202, 0.4102, 0.8513], ["Si", 0.5412, 0.8952, 0.9131], ["O", 0.3397, 0.347, 0.6838], ["O", 0.4012, 0.6681, 0.8406], ["O", 0.4816, 0.9965, 0.6299], ["O", 0.0932, 0.1564, 0.9847], ["Si", 0.3852, 0.2643, 0.5717], ["Si", 0.5904, 0.4975, 0.8467], ["Si", 0.9313, 0.6492, 0.8876], ["O", 0.7833, 0.0613, 0.9609], ["O", 0.7809, 0.1153, 0.7848], ["O", 0.6103, 0.3343, 0.9201], ["Si", 0.1743, 0.9471, 0.8159], ["Si", 0.4501, 0.2714, 0.848], ["O", 0.2405, 0.2081, 0.7423], ["O", 0.4488, 0.3707, 0.545], ["O", 0.3641, 0.8705, 0.4301], ["O", 0.163, 0.6839, 0.7626], ["O", 0.6804, 0.4535, 0.7168], ["O", 0.8982, 0.8602, 0.99], ["Ti", 0.0593, 0.534, 0.5158], ["O", 0.7428, 0.2644, 0.5605], ["Si", 0.8364, 0.9027, 0.6101], ["Si", 0.9513, 0.9289, 0.6921], ["O", 0.1049, 0.2734, 0.6773], ["N", 0.394, 0.3546, 0.9844], ["O", 0.6856, 0.6807, 0.7388], ["N", 0.8936, 0.0125, 0.732], ["N", 0.9171, 0.2426, 0.6185], ["O", 0.7826, 0.2381, 0.7119], ["O", 0.8967, 0.3972, 0.4339], ["Ti", 0.1631, 0.8101, 0.7286], ["O", 0.5244, 0.1345, 0.687], ["O", 0.529, 0.8334, 0.698], ["O", 0.5883, 0.7479, 0.5169], ["Si", 0.2022, 0.5442, 0.755], ["Si", 0.046, 0.3309, 0.7926], ["O", 0.3039, 0.83, 0.6951], ["Si", 0.8627, 0.1633, 0.7449], ["Si", 0.9351, 0.7761, 0.5453], ["Si", 0.9263, 0.91, 0.852], ["O", 0.9057, 0.3435, 0.9898], ["O", 0.6582, 0.8061, 0.9076], ["Si", 0.5903, 0.7927, 0.742], ["O", 0.4331, 0.8751, 0.8815], ["Si", 0.7948, 0.9699, 0.772], ["O", 0.2495, 0.9698, 0.5106], ["O", 0.4709, 0.014, 0.4805], ["O", 0.4898, 0.8613, 0.9604], ["O", 0.0605, 0.8428, 0.5323], ["O", 0.0686, 0.4353, 0.6178], ["Si", 0.3841, 0.0152, 0.5214], ["Si", 0.2652, 0.1881, 0.791], ["O", 0.9635, 0.787, 0.876], ["O", 0.0066, 0.8018, 0.7089], ["O", 0.2343, 0.8346, 0.8393], ["O", 0.2564, 0.3189, 0.5862], ["N", 0.5768, 0.549, 0.7972], ["N", 0.2729, 0.7132, 0.9129], ["Si", 0.9994, 0.2545, 0.5001], ["O", 0.2872, 0.5175, 0.6294], ["Si", 0.2415, 0.2424, 0.6938], ["Si", 0.1641, 0.6333, 0.9329], ["O", 0.9762, 0.2469, 0.759], ["O", 0.0135, 0.1634, 0.5388], ["Si", 0.3304, 0.7677, 0.8701], ["O", 0.6682, 0.9072, 0.7589], ["Si", 0.7622, 0.2501, 0.6102], ["O", 0.6152, 0.6526, 0.9666], ["O", 0.5993, 0.4957, 0.5021], ["O", 0.6991, 0.8862, 0.592], ["Si", 0.1369, 0.8926, 0.4937], ["Si", 0.4394, 0.6288, 0.7941], ["Si", 0.1822, 0.0314, 0.6396], ["O", 0.2658, 0.0605, 0.8152], ["O", 0.6845, 0.1303, 0.6237], ["N", 0.8458, 0.2226, 0.4827], ["O", 0.183, 0.5302, 0.5536], ["O", 0.4462, 0.9252, 0.5556], ["O", 0.3345, 0.5364, 0.7775], ["O", 0.8187, 0.8397, 0.5236], ["O", 0.0487, 0.9829, 0.8401], ["O", 0.2619, 0.9396, 0.6125], ["O", 0.2119, 0.508, 0.9554], ["Si", 0.6033, 0.6369, 0.4851], ["Si", 0.6756, 0.6657, 0.9194], ["O", 0.9075, 0.4128, 0.6798], ["O", 0.4132, 0.0141, 0.7492], ["Ti", 0.4263, 0.9961, 0.7001], ["O", 0.8416, 0.9097, 0.6594], ["O", 0.1217, 0.1212, 0.6067], ["O", 0.3914, 0.2513, 0.804], ["O", 0.7844, 0.1955, 0.8954], ["Si", 0.767, 0.369, 0.6886], ["O", 0.1545, 0.2581, 0.8142], ["O", 0.6876, 0.0537, 0.5235], ["O", 0.8199, 0.6364, 0.9221], ["O", 0.185, 0.774, 0.4678], ["O", 0.3783, 0.2285, 0.8901], ["O", 0.4691, 0.2292, 0.6106], ["O", 0.6018, 0.2604, 0.4941], ["O", 0.3696, 0.149, 0.541], ["O", 0.9915, 0.3887, 0.5206], ["O", 0.9429, 0.6345, 0.5334], ["O", 0.8841, 0.5889, 0.846], ["Si", 0.9887, 0.138, 0.5872], ["O", 0.809, 0.4988, 0.7788], ["O", 0.584, 0.2096, 0.8508], ["O", 0.5162, 0.163, 0.9732], ["O", 0.844, 0.977, 0.886], ["O", 0.0876, 0.7049, 0.971], ["O", 0.146, 0.9237, 0.7674], ["Si", 0.5426, 0.1288, 0.6378], ["Si", 0.3262, 0.4986, 0.6776], ["Ti", 0.4633, 0.2769, 0.9355], ["O", 0.0734, 0.9862, 0.6698], ["O", 0.475, 0.7545, 0.7707], ["O", 0.275, 0.1065, 0.6719], ["O", 0.6091, 0.0258, 0.909], ["O", 0.1011, 0.4563, 0.7753], ["O", 0.0492, 0.5826, 0.9054], ["Si", 0.6824, 0.2855, 0.8782], ["N", 0.4282, 0.5984, 0.6937], ["Si", 0.201, 0.4538, 0.5962], ["O", 0.4916, 0.623, 0.452], ["O", 0.0687, 0.5508, 0.4593], ["O", 0.917, 0.7868, 0.5947]]}, "structure_after_r2scan": {"lattice_angstrom": [[10.99, 0.0, 0.0], [0.0, 10.99, 0.0], [0.0, 0.0, 32.46]], "sites_fractional": [["Si", 0.9698, 0.9614, 0.4204], ["Si", 0.2518, 0.2882, 0.4379], ["Si", 0.9953, 0.4974, 0.4163], ["Si", 0.2491, 0.7726, 0.4184], ["Si", 0.4578, 0.977, 0.4273], ["Si", 0.804, 0.2782, 0.4287], ["Si", 0.4537, 0.4931, 0.4232], ["Si", 0.7703, 0.7539, 0.4191], ["Ge", 0.1347, 0.3741, 0.3812], ["Si", 0.3635, 0.1381, 0.3905], ["Ge", 0.114, 0.8757, 0.375], ["Si", 0.3534, 0.6218, 0.3784], ["Ge", 0.6235, 0.3757, 0.3906], ["Si", 0.8787, 0.1256, 0.3833], ["Ge", 0.6157, 0.8737, 0.3862], ["Si", 0.8791, 0.6283, 0.3756], ["Si", 0.0034, 0.2459, 0.3398], ["Ge", 0.2532, 0.0106, 0.3401], ["Si", 0.9988, 0.7475, 0.3343], ["Ge", 0.2451, 0.4975, 0.3345], ["Si", 0.4983, 0.2503, 0.3438], ["Ge", 0.7467, 0.0003, 0.3407], ["Si", 0.4953, 0.7467, 0.3405], ["Ge", 0.745, 0.4952, 0.3398], ["Si", 0.1236, 0.1264, 0.2963], ["Si", 0.3764, 0.3736, 0.2963], ["Si", 0.1236, 0.6264, 0.2963], ["Si", 0.3764, 0.8736, 0.2963], ["Si", 0.6236, 0.1264, 0.2963], ["Si", 0.8764, 0.3736, 0.2963], ["Si", 0.6236, 0.6264, 0.2963], ["Si", 0.8764, 0.8736, 0.2963], ["Si", 0.9986, 0.0014, 0.2549], ["Si", 0.2514, 0.2486, 0.2549], ["Si", 0.9986, 0.5014, 0.2549], ["Si", 0.2514, 0.7486, 0.2549], ["Si", 0.4986, 0.0014, 0.2549], ["Si", 0.7514, 0.2486, 0.2549], ["Si", 0.4986, 0.5014, 0.2549], ["Si", 0.7514, 0.7486, 0.2549], ["Ge", 0.1236, 0.3736, 0.2125], ["Si", 0.3764, 0.1264, 0.2125], ["Ge", 0.1236, 0.8736, 0.2125], ["Si", 0.3764, 0.6264, 0.2125], ["Ge", 0.6236, 0.3736, 0.2125], ["Si", 0.8764, 0.1264, 0.2125], ["Ge", 0.6236, 0.8736, 0.2125], ["Si", 0.8764, 0.6264, 0.2125], ["Si", 0.9986, 0.2486, 0.1693], ["Ge", 0.2514, 0.0014, 0.1693], ["Si", 0.9986, 0.7486, 0.1693], ["Ge", 0.2514, 0.5014, 0.1693], ["Si", 0.4986, 0.2486, 0.1693], ["Ge", 0.7514, 0.0014, 0.1693], ["Si", 0.4986, 0.7486, 0.1693], ["Ge", 0.7514, 0.5014, 0.1693], ["Si", 0.1236, 0.1264, 0.127], ["Si", 0.3764, 0.3736, 0.127], ["Si", 0.1236, 0.6264, 0.127], ["Si", 0.3764, 0.8736, 0.127], ["Si", 0.6236, 0.1264, 0.127], ["Si", 0.8764, 0.3736, 0.127], ["Si", 0.6236, 0.6264, 0.127], ["Si", 0.8764, 0.8736, 0.127], ["Si", 0.0064, 0.9959, 0.0878], ["Si", 0.2519, 0.2456, 0.0882], ["Si", 0.004, 0.4985, 0.0863], ["Si", 0.2551, 0.7505, 0.0823], ["Si", 0.4992, 0.9967, 0.0834], ["Si", 0.753, 0.2453, 0.0867], ["Si", 0.5014, 0.5052, 0.0825], ["Si", 0.7531, 0.7455, 0.0841], ["Ge", 0.1333, 0.3744, 0.0461], ["Si", 0.3491, 0.1064, 0.0457], ["Ge", 0.1398, 0.8938, 0.042], ["Si", 0.3849, 0.6343, 0.0359], ["Ge", 0.6199, 0.3596, 0.0423], ["Si", 0.8854, 0.1233, 0.0486], ["Ge", 0.6292, 0.8688, 0.0389], ["Si", 0.8931, 0.6302, 0.0426], ["Si", 0.002, 0.2504, 0.0074], ["Ge", 0.2118, 0.0456, 0.9819], ["Si", 0.003, 0.775, 0.0021], ["Ge", 0.2754, 0.4754, 0.9998], ["Si", 0.4612, 0.2454, 0.0091], ["Ge", 0.7922, 0.9807, 0.0029], ["Si", 0.5208, 0.7481, 0.9889], ["Ge", 0.7984, 0.4552, 0.0092], ["O", 0.4516, 0.4253, 0.8499], ["O", 0.9294, 0.3578, 0.8219], ["O", 0.6993, 0.3518, 0.6363], ["Si", 0.6714, 0.5412, 0.7518], ["Si", 0.3921, 0.8885, 0.6005], ["N", 0.3867, 0.3806, 0.4565], ["Si", 0.7398, 0.0636, 0.9087], ["Si", 0.4036, 0.733, 0.669], ["N", 0.4083, 0.7521, 0.6186], ["Si", 0.9911, 0.3376, 0.6443], ["O", 0.1265, 0.2507, 0.4675], ["Si", 0.7159, 0.1923, 0.5111], ["O", 0.1894, 0.5194, 0.7004], ["O", 0.8944, 0.0131, 0.5844], ["Si", 0.8281, 0.4621, 0.8214], ["Ti", 0.663, 0.8866, 0.5325], ["O", 0.8657, 0.8612, 0.4331], ["O", 0.8318, 0.8891, 0.8058], ["Si", 0.506, 0.3705, 0.4958], ["O", 0.7245, 0.661, 0.4552], ["O", 0.0476, 0.982, 0.4626], ["O", 0.5884, 0.598, 0.8798], ["N", 0.7026, 0.4119, 0.8462], ["Si", 0.5344, 0.89, 0.91], ["O", 0.3257, 0.3408, 0.6813], ["O", 0.3873, 0.6623, 0.8343], ["O", 0.4737, 0.9906, 0.6244], ["O", 0.0872, 0.1628, 0.9798], ["Si", 0.3777, 0.2595, 0.5667], ["Si", 0.5751, 0.5022, 0.8417], ["Si", 0.9176, 0.6457, 0.8848], ["O", 0.7756, 0.06, 0.9567], ["O", 0.7588, 0.113, 0.778], ["O", 0.5871, 0.3491, 0.9157], ["Si", 0.163, 0.9393, 0.8129], ["Si", 0.4282, 0.2798, 0.845], ["O", 0.2249, 0.1989, 0.739], ["O", 0.4485, 0.3634, 0.5408], ["O", 0.3614, 0.8663, 0.4242], ["O", 0.1396, 0.6723, 0.7595], ["O", 0.6713, 0.45, 0.7117], ["O", 0.895, 0.8637, 0.9858], ["Ti", 0.0506, 0.5301, 0.5128], ["O", 0.7339, 0.2612, 0.5553], ["Si", 0.8282, 0.8972, 0.6059], ["Si", 0.9389, 0.9247, 0.6883], ["O", 0.0938, 0.268, 0.6724], ["N", 0.3835, 0.3588, 0.9826], ["O", 0.6705, 0.6768, 0.7318], ["N", 0.8778, 0.0075, 0.7273], ["N", 0.9069, 0.2379, 0.6132], ["O", 0.7682, 0.2306, 0.7036], ["O", 0.8914, 0.3981, 0.4289], ["Ti", 0.1478, 0.7996, 0.726], ["O", 0.5136, 0.1282, 0.6823], ["O", 0.5139, 0.8289, 0.6924], ["O", 0.5829, 0.7459, 0.512], ["Si", 0.1866, 0.536, 0.7501], ["Si", 0.0261, 0.3206, 0.7872], ["O", 0.2881, 0.8212, 0.6911], ["Si", 0.8434, 0.1585, 0.7388], ["Si", 0.9262, 0.7703, 0.5408], ["Si", 0.9085, 0.9096, 0.8484], ["O", 0.9022, 0.3492, 0.9875], ["O", 0.6555, 0.805, 0.906], ["Si", 0.5756, 0.7881, 0.7367], ["O", 0.4315, 0.8632, 0.8766], ["Si", 0.778, 0.967, 0.7677], ["O", 0.2422, 0.968, 0.5057], ["O", 0.4657, 0.0047, 0.477], ["O", 0.4806, 0.8559, 0.9567], ["O", 0.0537, 0.8336, 0.5277], ["O", 0.0598, 0.4274, 0.6122], ["Si", 0.3771, 0.009, 0.5176], ["Si", 0.2462, 0.1817, 0.7884], ["O", 0.9343, 0.7869, 0.8738], ["O", 0.9954, 0.7968, 0.7037], ["O", 0.226, 0.8282, 0.8358], ["O", 0.2457, 0.3143, 0.577], ["N", 0.5634, 0.5477, 0.7911], ["N", 0.2682, 0.7036, 0.9085], ["Si", 0.9936, 0.248, 0.496], ["O", 0.2818, 0.5043, 0.6243], ["Si", 0.2274, 0.2357, 0.6911], ["Si", 0.1549, 0.6338, 0.9306], ["O", 0.9558, 0.2442, 0.7517], ["O", 0.0041, 0.156, 0.5342], ["Si", 0.3244, 0.761, 0.8659], ["O", 0.6531, 0.9024, 0.7533], ["Si", 0.7518, 0.2472, 0.6053], ["O", 0.602, 0.6466, 0.9627], ["O", 0.595, 0.4913, 0.4969], ["O", 0.6915, 0.8813, 0.5868], ["Si", 0.1301, 0.8885, 0.4901], ["Si", 0.4252, 0.6239, 0.7882], ["Si", 0.17, 0.0277, 0.6359], ["O", 0.2554, 0.0521, 0.8109], ["O", 0.6722, 0.1272, 0.6177], ["N", 0.84, 0.2203, 0.4776], ["O", 0.1749, 0.5296, 0.5497], ["O", 0.4341, 0.9167, 0.5515], ["O", 0.3219, 0.5324, 0.7699], ["O", 0.8132, 0.8373, 0.5179], ["O", 0.036, 0.9726, 0.8358], ["O", 0.2507, 0.9365, 0.6085], ["O", 0.1954, 0.5092, 0.9547], ["Si", 0.5994, 0.6332, 0.4813], ["Si", 0.6638, 0.6619, 0.9161], ["O", 0.8962, 0.4097, 0.6739], ["O", 0.4025, 0.0104, 0.7453], ["Ti", 0.4151, 0.9922, 0.6964], ["O", 0.8306, 0.9037, 0.6549], ["O", 0.1135, 0.1168, 0.6018], ["O", 0.366, 0.2554, 0.8014], ["O", 0.7608, 0.2026, 0.8935], ["Si", 0.7557, 0.3655, 0.6831], ["O", 0.1267, 0.2399, 0.8096], ["O", 0.6821, 0.0498, 0.5175], ["O", 0.8059, 0.6231, 0.9182], ["O", 0.1804, 0.7721, 0.4634], ["O", 0.3552, 0.2424, 0.887], ["O", 0.4538, 0.2228, 0.6069], ["O", 0.5983, 0.2563, 0.4876], ["O", 0.3671, 0.145, 0.5352], ["O", 0.9868, 0.3829, 0.5157], ["O", 0.9293, 0.6293, 0.5278], ["O", 0.8799, 0.5836, 0.8422], ["Si", 0.9795, 0.1324, 0.583], ["O", 0.7966, 0.502, 0.7745], ["O", 0.5613, 0.2158, 0.8481], ["O", 0.5054, 0.1693, 0.9677], ["O", 0.8304, 0.9911, 0.8793], ["O", 0.0837, 0.7175, 0.9662], ["O", 0.1351, 0.9146, 0.764], ["Si", 0.5319, 0.1234, 0.6333], ["Si", 0.3138, 0.4907, 0.6733], ["Ti", 0.444, 0.2853, 0.9325], ["O", 0.0582, 0.9836, 0.6645], ["O", 0.4575, 0.749, 0.7637], ["O", 0.2631, 0.1017, 0.668], ["O", 0.5963, 0.0229, 0.905], ["O", 0.093, 0.438, 0.768], ["O", 0.04, 0.5879, 0.9023], ["Si", 0.6604, 0.2921, 0.8755], ["N", 0.4182, 0.5921, 0.6873], ["Si", 0.1921, 0.4466, 0.5911], ["O", 0.4887, 0.6219, 0.4477], ["O", 0.0679, 0.5483, 0.4563], ["O", 0.9078, 0.7812, 0.59]]}, "definitions": "The barrier for holes is the channel's valence edge less the insulator's, and that for electrons is the insulator's conduction edge less the channel's. By our own rule, the glass's valence edge passes over one filled level for every 20 anions, which in oxides usually puts it 0.2 to 0.7 eV under the highest, and with nitrogen can put it further. Its conduction edge passes over up to as many empty levels that are spread over fewer than ten atoms.", "notes_on_the_results": {"why_null": "Most of this design's stacks have no gap, so charge can cross their interfaces and pin the line-up. The mean barriers are left null, as are those of each stack with no gap."}, "run_times": ["r²SCAN and HSE06 on the channel's crystal in our DFT code (8 atoms): 120 s on 16 vCPUs (Intel Xeon).", "melt, quench and vibrations of the glass with PET-MAD, 6 runs (116 atoms): 2,760 to 3,113 s each on 4 vCPUs (AMD EPYC).", "r²SCAN relaxation of the glass in our DFT code, 6 runs (116 atoms): 142 to 260 s each on 16 vCPUs (AMD EPYC).", "levels of the glass in our DFT code, once with HSE06 and twice with dielectric-dependent PBE0, 6 runs (116 atoms): 180 to 379 s each on 16 vCPUs (AMD EPYC, Intel Xeon).", "melt and quench of the insulator on the channel with PET-MAD, 10 runs (237 atoms): 1,111 to 1,862 s each on 16 vCPUs (AMD EPYC).", "r²SCAN relaxation of the stack in our DFT code, 10 runs (237 atoms): 158 to 699 s each on 16 vCPUs (AMD EPYC, Intel Xeon)."]}